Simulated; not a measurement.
{"material": "LaRu₂ on ZnS(110)", "family": "metallic compounds on III–V and II–VI semiconductors", "design": {"semiconductor": "ZnS", "face": "(110)", "contact": "LaRu2"}, "name": "LaRu₂ on ZnS(110)", "semiconductor": "ZnS", "semiconductor_face": "(110)", "contact": "LaRu2", "contact_structure": "relaxed from COD 1523459", "contact_space_group": "Fd-3m", "spin": "none, so any magnetic order is left out", "terminating_element": null, "segregated_element": null, "method": "Periodic cells of alternating semiconductor and contact, each with two interfaces and its own orientation of the contact, which takes the strain. The learned potential PET-MAD chose each cell's endings and arrangement. Our DFT code then relaxed all but the semiconductor's middle in r²SCAN (PAW, 480 eV). A barrier joins r²SCAN's Fermi level to the bulk's HSE06 band edges through the electrostatic potential in that middle, with spin–orbit coupling in the valence edge. It and the interface energy are means of the cell's two interfaces. The interface energy is against the bulk semiconductor and the strained contact, whose strain energy is the learned potential's, at the chemical potentials given, which are in the middle of any range that is left free, and against the pure element for any added atoms. That with no reservoir has each cell at the potentials that favour it least, of those that the two crystals allow. A relaxation has settled once its forces are under 0.12 eV/Å and the next step promises under 0.03 eV, or once they are under 0.35 eV/Å and two steps have gained under 0.03 eV.", "check_against_measurements": {"summary": "This method failed its comparison with measurements on such contacts. Against 47 published barriers of cleanly laid contacts on III–V crystals, nearly all pure metals and two on an antimony-covered face, it was 0.30 eV off (root mean square), and 0.19 eV too low on average. The difference between two contacts on one crystal was 0.22 eV off, which is worse than the 0.17 eV of predicting none, though the difference between two semiconductors under one metal did beat that. These compounds, the ordered alloys and interface energies are unchecked. So these values are this method's, and aren't known to be a real contact's.", "properties": {}}, "notes": ["every interface is clean and at 0 K; the search lets the outer 3 to 4 Å of each crystal mix, which for a reactive metal can take up most or all of the contact, as that may be only 11 Å thick", "the search is short and can miss the lowest arrangement, and the barriers have no image lowering or band bending", "the k-mesh is shifted to leave out the zone's centre, so states at a band's very edge aren't sampled; a negative barrier means that the Fermi level lies in the band, and its size is rough", "VASP supplied the band edges' small steps from the k-mesh to the true extrema, and the spin–orbit shift", "the comparison with measurements above has no II–VI crystal; in a separate one, electron barriers on ZnS, ZnTe and CdTe were nearly 0.4 eV too low"], "caution": "Some of these results are doubtful; see the notes after them.", "electron_barrier_eV": 0.95, "hole_barrier_eV": 2.41, "hse06_band_gap_eV": 3.36, "interface_energy_J_per_m2": -1.85, "interface_energy_with_no_reservoir_J_per_m2": -0.45, "values_are": "means over the cells", "cells_without_a_result": 0, "barrier_standard_error_eV": 0.5, "barrier_standard_error_is": "from the difference between a cell's two interfaces", "chemical_potentials_against_the_elements_eV": {"Zn": -0.98, "S": -0.98, "La": -0.15, "Ru": -0.08}, "cells": [{"contact_face": "(110)", "contact_strains_percent": [-0.7, -0.7], "area_angstrom2": 41.1, "formula": "La11Ru18S29Zn22", "electron_barrier_eV": 0.95, "hole_barrier_eV": 2.41, "interface_energy_J_per_m2": -1.85, "rough_electron_barriers_at_the_semiconductors_upper_and_lower_faces_from_the_field_in_its_middle_eV": [0.45, 1.45], "k_mesh": [6, 4, 1], "largest_force_eV_per_angstrom": 0.047, "relaxation_settled": true, "thickest_mixed_layer_angstrom": 2.4, "contact_atoms": 29, "contact_atoms_over_3.6_angstrom_from_the_semiconductors": 13, "structure_from_the_learned_potential": {"lattice_angstrom": [[0.0, 5.388, 0.0], [-7.62, 0.0, 0.0], [-2.234, -1.664, 40.952]], "species": ["Ru", "Ru", "La", "La", "Ru", "Ru", "S", "S", "Ru", "Ru", "La", "S", "La", "S", "S", "S", "Zn", "Zn", "Zn", "Zn", "S", "S", "S", "S", "Zn", "Zn", "S", "S", "Zn", "Zn", "S", "S", "Zn", "Zn", "S", "S", "Zn", "Zn", "S", "S", "Zn", "Zn", "S", "S", "Zn", "Zn", "S", "S", "Zn", "Zn", "S", "S", "Zn", "Zn", "Zn", "Zn", "S", "S", "S", "La", "S", "S", "La", "La", "Ru", "Ru", "Ru", "Ru", "La", "Ru", "La", "Ru", "Ru", "Ru", "La", "Ru", "La", "Ru", "Ru", "Ru"], "cartesian_positions_angstrom": [[-5.249, 1.442, -17.819], [-5.284, 4.236, -17.353], [-0.394, 2.913, -17.139], [-2.633, 5.515, -16.764], [-6.985, 0.302, -16.106], [-4.024, 2.697, -15.978], [-2.179, 2.963, -14.724], [-5.441, 1.432, -14.582], [-0.832, 4.682, -14.359], [-0.249, 1.948, -14.157], [-5.759, 4.119, -13.599], [-0.232, 0.393, -12.399], [-2.765, 1.578, -12.207], [-3.728, 4.301, -11.579], [-5.651, 1.441, -9.666], [-1.954, 1.355, -9.474], [-3.898, 5.325, -9.445], [-7.553, 0.34, -9.229], [-5.686, 2.645, -7.693], [-1.919, 2.732, -7.602], [-7.596, 4.038, -7.663], [-3.826, 4.029, -7.57], [-5.726, 1.358, -5.733], [-1.89, 1.35, -5.717], [-3.815, 0.026, -5.696], [0.009, -0.016, -5.718], [-3.81, 4.041, -3.81], [0.0, 4.041, -3.81], [-1.905, 2.694, -3.81], [-5.715, 2.694, -3.81], [-1.905, 1.347, -1.905], [-5.715, 1.347, -1.905], [0.0, 0.0, -1.905], [-3.81, 0.0, -1.905], [0.0, 4.041, 0.0], [-3.81, 4.041, 0.0], [-5.715, 2.694, 0.0], [-1.905, 2.694, 0.0], [-5.715, 1.347, 1.905], [-1.905, 1.347, 1.905], [-3.81, 0.0, 1.905], [0.0, 0.0, 1.905], [-3.81, 4.041, 3.81], [0.0, 4.041, 3.81], [-1.905, 2.694, 3.81], [-5.715, 2.694, 3.81], [-1.894, 1.354, 5.74], [-5.726, 1.358, 5.744], [0.002, -0.009, 5.693], [-3.812, 0.022, 5.682], [-3.814, 4.02, 7.57], [0.002, 4.041, 7.645], [-1.921, 2.689, 7.653], [-5.699, 2.681, 7.668], [-0.022, 0.356, 9.148], [-3.778, 5.361, 9.392], [-1.947, 1.442, 9.617], [-5.681, 1.393, 9.624], [-3.686, 4.499, 11.601], [-3.877, 1.839, 12.036], [-1.658, 1.911, 13.991], [-5.572, 1.176, 14.326], [-3.218, 4.704, 14.589], [-7.063, 3.67, 15.136], [-3.637, 2.177, 15.33], [-1.082, 1.116, 16.21], [-5.96, 1.094, 16.629], [-1.754, 3.631, 16.855], [-4.872, 3.706, 17.946], [-7.605, 5.104, 18.119], [-3.062, 0.97, 18.128], [0.019, 2.347, 18.165], [-2.024, 3.769, 19.449], [-5.646, 1.117, 19.489], [-1.033, 1.179, 20.781], [-3.84, 2.531, 20.91], [-6.579, 3.805, 20.809], [-3.822, 5.1, 21.09], [-5.554, 1.116, 22.253], [-2.001, 3.896, 22.358]]}, "structure_relaxed_in_r2scan": {"lattice_angstrom": [[0.0, 5.388, 0.0], [-7.62, 0.0, 0.0], [-2.209, -1.66, 40.932]], "species": ["Ru", "Ru", "La", "La", "Ru", "Ru", "S", "S", "Ru", "Ru", "La", "S", "La", "S", "S", "S", "Zn", "Zn", "Zn", "Zn", "S", "S", "S", "S", "Zn", "Zn", "S", "S", "Zn", "Zn", "S", "S", "Zn", "Zn", "S", "S", "Zn", "Zn", "S", "S", "Zn", "Zn", "S", "S", "Zn", "Zn", "S", "S", "Zn", "Zn", "S", "S", "Zn", "Zn", "Zn", "Zn", "S", "S", "S", "La", "S", "S", "La", "La", "Ru", "Ru", "Ru", "Ru", "La", "Ru", "La", "Ru", "Ru", "Ru", "La", "Ru", "La", "Ru", "Ru", "Ru"], "cartesian_positions_angstrom": [[-5.153, 1.518, -17.776], [-5.166, 4.21, -17.285], [-0.266, 2.897, -17.131], [-2.6, 5.571, -16.677], [-6.797, 0.254, -16.064], [-3.975, 2.616, -15.74], [-2.063, 2.957, -14.735], [-5.38, 1.336, -14.421], [-0.694, 4.665, -14.393], [-0.208, 1.905, -14.113], [-5.77, 4.033, -13.432], [-0.303, 0.335, -12.357], [-2.811, 1.505, -12.293], [-3.688, 4.233, -11.503], [-5.678, 1.425, -9.65], [-1.984, 1.372, -9.481], [-3.896, 5.328, -9.439], [-7.601, 0.338, -9.241], [-5.709, 2.648, -7.702], [-1.948, 2.733, -7.621], [-7.624, 4.037, -7.658], [-3.85, 4.033, -7.554], [-5.74, 1.36, -5.722], [-1.903, 1.354, -5.712], [-3.828, 0.037, -5.699], [-0.004, -0.014, -5.73], [-3.81, 4.041, -3.81], [0.0, 4.041, -3.81], [-1.905, 2.694, -3.81], [-5.715, 2.694, -3.81], [-1.905, 1.347, -1.905], [-5.715, 1.347, -1.905], [0.0, 0.0, -1.905], [-3.81, 0.0, -1.905], [0.0, 4.041, 0.0], [-3.81, 4.041, 0.0], [-5.715, 2.694, 0.0], [-1.905, 2.694, 0.0], [-5.715, 1.347, 1.905], [-1.905, 1.347, 1.905], [-3.81, 0.0, 1.905], [0.0, 0.0, 1.905], [-3.81, 4.041, 3.81], [0.0, 4.041, 3.81], [-1.905, 2.694, 3.81], [-5.715, 2.694, 3.81], [-1.895, 1.354, 5.733], [-5.728, 1.356, 5.736], [-0.001, -0.012, 5.7], [-3.813, 0.029, 5.682], [-3.815, 4.018, 7.556], [-0.003, 4.033, 7.644], [-1.928, 2.68, 7.669], [-5.699, 2.677, 7.678], [-0.02, 0.348, 9.164], [-3.783, 5.339, 9.393], [-1.949, 1.421, 9.61], [-5.68, 1.382, 9.609], [-3.696, 4.422, 11.543], [-3.885, 1.764, 12.097], [-1.68, 1.937, 13.975], [-5.619, 1.098, 14.315], [-3.197, 4.649, 14.587], [-7.074, 3.66, 15.171], [-3.69, 2.057, 15.286], [-1.181, 1.124, 16.212], [-5.994, 1.072, 16.607], [-1.76, 3.671, 16.822], [-4.86, 3.773, 18.008], [-7.71, 5.162, 18.128], [-3.087, 1.092, 18.195], [0.033, 2.383, 18.072], [-1.95, 3.923, 19.467], [-5.68, 1.19, 19.507], [-0.953, 1.308, 20.794], [-3.859, 2.543, 21.036], [-6.56, 3.903, 20.878], [-3.703, 5.068, 21.111], [-5.41, 1.19, 22.294], [-1.917, 3.981, 22.388]]}}], "notes_on_the_results": {"notes": ["in cell 1 the two interfaces together are rich in the semiconductor's anions, as the search could choose among a face's endings and add atoms; a real contact with fewer to draw on could have another barrier", "in its cell the two crystals have mixed, so the interface isn't abrupt: the barrier there is that of the mixed layer found, and not of the contact's own crystal and face, and the interface energy includes the heat of that reaction, as far as this thin cell and short search let it go", "the search could add or remove atoms at the chemical potentials given, as if from a reservoir, and the interface energy includes what that gained; had the two crystals been their only source, with pure elements left over, the same cells would give −0.45 J/m², or less if those elements reacted in turn", "the learned potential has this contact's own cell up to 5% from r²SCAN's, so its choice of cells, and the strain energy that the interface energy rests on, are less sure", "the calculated gap is 0.2 to 0.4 eV narrower than the measured one"]}, "run_times": ["structure search with the learned potential PET-MAD, 4 runs (80 to 206 atoms): 368 to 1,030 s each on 16 vCPUs (AMD EPYC, Intel Xeon).", "r²SCAN relaxation in our DFT code (80 atoms): 325 s on 16 vCPUs (AMD EPYC).", "r²SCAN single point in our DFT code (80 atoms): 310 s on 16 vCPUs (AMD EPYC)."]}